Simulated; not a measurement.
{"formula": "RbLiMoO4", "space_group": "Cc", "property": "point defect", "of": {"defect": "Ni on Li's site"}, "method": {"name": "r²SCAN supercell at one k-point, searched from several starting structures in PBEsol, relaxed in VASP, given its energies by single points in our DFT code, corrected for its size, and set against HSE06's band edges", "program": "VASP 6.6.1 for the supercells' structures, with our DFT code for their energies, our DFT code for the band edges and the permittivity, and pydefect 0.10.1 for the correction", "known_error": "Twenty-nine levels of Ti to Cu, nearly all in tetrahedral semiconductors, were 0.2 eV from measured ones on average, but both in gaps of over 3.5 eV were 0.8 too high; formation energies were 0.5 eV off for Schottky and Frenkel pairs, nearly all in halides, and a like calculation of neutral oxygen vacancies was 0.8 eV off. All those tests but the oxygen vacancies' had VASP's energies for the supercells, and not our DFT code's. The cells weren't relaxed again in our DFT code, which would usually change the energies only slightly. A capture's relaxation and emission peak are more sensitive to that."}, "notes": ["Charges from +3 to −1 were calculated, in a supercell of 56 atoms whose images lie 11.2 Å apart. There, at one mean-value k-point, away from Γ, VASP relaxed 26 defect structures with PBEsol, and then, with r²SCAN, the best at each charge that the defect held. A relaxation stops, often at its first step in the second functional, once it is predicted to gain under 4 meV more in the first or 8 meV in the second, and that gain is counted. One that runs out of steps may have up to 50 meV left. The size correction (after Kumagai and Oba) uses a static permittivity of 4.9 to 5.7 by axis.", "The remaining notes are on the crystal's structure and ground state.", "In a wide-gap oxide of Ti, V, Nb, Ta, Mo or W, the gap in r²SCAN is typically 0 to 15% below the measured edge of absorption, by our tests."], "caution": "Some of these results are doubtful; see the notes after them.", "values": {"host_band_gap_eV": 6.14, "stable_charges": [2, 1, 0, -1], "transition_levels": [{"charges": "+2/+1", "above_valence_band_eV": 1.01, "below_conduction_band_eV": 5.13}, {"charges": "+1/0", "above_valence_band_eV": 3.75, "below_conduction_band_eV": 2.38}, {"charges": "0/-1", "above_valence_band_eV": 5.21, "below_conduction_band_eV": 0.92}], "formation_energy_with_fermi_level_at_valence_band_top_eV": {"+2": -3.52, "+1": -2.51, "0": 1.24, "-1": 6.46}, "formation_energy_with_fermi_level_in_mid_gap_eV": 0.56, "growth_for_these_energies": {"favours_the_defect": "most", "chemical_potentials_from_elements_at_0_K_eV": {"Ni": 0.0, "Li": -2.59}, "in_equilibrium_with": ["elemental Ni", "solid Rb₂NiMo₂O₈ (structure by analogy)"]}, "unpaired_electrons": {"+2": 3, "+1": 2, "0": 1, "-1": 0}, "capture_of_a_carrier": {"charge_before": 0, "captures": "hole", "zero_phonon_line_eV": 3.75, "relaxation_energy_eV": 0.69, "mean_phonon_energy_meV": 67, "huang_rhys_factor": null, "classical_barrier_to_nonradiative_capture_eV": 3.4, "emission_peak_if_radiative_eV": 3.06, "emission_width_at_300_K_eV": 0.55}}, "structure": {"cell": {"a": 9.717, "b": 5.668, "c": 10.034, "beta": 111.07}, "sites": [["Rb", "4a", 0, 0.2187, 0], ["Li", "4a", 0.1194, 0.2407, 0.3708], ["Mo", "4a", 0.2444, 0.2499, 0.7468], ["O", "4a", 0.1152, 0.0594, 0.7783], ["O", "4a", 0.2022, 0.4546, 0.2739], ["O", "4a", 0.236, 0.2118, 0.5693], ["O", "4a", 0.4243, 0.1851, 0.8661]], "relaxed_in": "r²SCAN", "starting_structure": "a calculated one from the Materials Project"}, "ground_state": {"method": "r²SCAN", "program": "our DFT code", "energy_above_hull_meV_per_atom": 0, "magnetic_order": "none"}, "notes_on_the_results": {"notes": ["Aligned by the mean electrostatic potential, HSE06's valence-band top lies 0.71 eV below r²SCAN's, and its conduction-band bottom 0.38 eV above r²SCAN's, whose gap is 5.04 eV with the supercell's settings. Unless it is said below, a deep level stays put while those edges move, so its depth changes by that edge's shift.", "The formation energies and levels are from single points in our DFT code with r²SCAN, at the same k-point, on the structures that VASP relaxed: the perfect cell's and the defect's at charges of +2, +1, 0 and −1. The elements' energies are our DFT code's too, as the chemical potentials are. The structures, the spins, the orbitals that decide which states count and the relaxation that follows a capture are VASP's. So are r²SCAN's own gap and band edges above, and the energy by which the perfect crystal traps a carrier, which therefore compares only roughly with the energies here. Any other structure's energy is VASP's, plus the two codes' difference at the nearest of those charges.", "At a charge of +1, with two unpaired electrons and 85% of the atoms' spin on one Ni, it has 4 O at 1.90 Å, where Li had 4 O at 1.90 to 1.93 Å, and 2 O atoms have moved 0.8 to 0.9 Å off their sites. At a charge of 0, with one unpaired electron and 89% of the atoms' spin on one Ni, it has 4 O at 1.93 Å, where Li had 4 O at 1.90 to 1.93 Å, and 2 O atoms have moved 0.9 Å off their sites. At a charge of +2, with three unpaired electrons and 68% of the atoms' spin on one Ni, it has 4 O at 1.82 Å, where Li had 4 O at 1.90 to 1.93 Å. At a charge of −1, it has 3 O at 1.79 to 2.09 Å, where Li had 4 O at 1.90 to 1.93 Å (of which 1 O is now 2.87 Å away), and lies 0.9 Å off the site.", "At a charge of 0 the defect can capture a hole from the valence-band top, which frees 3.75 eV. The atoms then move, by 3.9 amu^½ Å in mass-weighted distance, and give 0.69 eV to phonons, so the emission peaks at 3.06 eV. Of that relaxation, 0.38 eV is the correction for the cell's size, mostly for the ions' polarisation beyond it. The motion and its forces are only those within the cell. By the forces that set off that motion, the phonons' mean energy is 67 meV, and so the Huang–Rhys factor is 10. That makes the band 0.51 eV wide at half its height in the cold, and 0.55 eV at 300 K. The two states' parabolas cross 3.4 eV up, which is the classical barrier to capture without light. Any error in HSE06's gap passes into these energies. Stiff modes rule the phonons' mean energy, and far softer ones the atoms' motion, so that Huang–Rhys factor can't be trusted. This isn't the light of a transition within Ni's own d or f shells, which wasn't calculated. The hole is taken from its band's edge, though by this method it first traps itself in this crystal, by 0.73 eV, which would lower the zero-phonon line by as much. In our tests in GaN, this method's emission peaks were 0.15 to 0.9 eV too low.", "At a charge of +3 at least one starting structure didn't settle, or rearranged the whole cell, and is left out. Where Ni has a partly filled d or f shell, its levels are less sure, since r²SCAN misplaces such a shell.", "O₂ is taken as no richer than at 1000 K and 1 bar, and all else is at 0 K. With the Fermi level less than 2.51 eV above the valence-band top its energy is below zero, so it would form until it had pushed the Fermi level back.", "The size correction reaches 1.7 eV, so the energy at a charge of +2 is less sure. By this method, the last electron at a charge of −1 is bound hardly more deeply, if at all, than one that traps itself in the perfect crystal, which gains 1.07 eV with its self-interaction avoided. So it may belong or pass to the host, and that charge may not be stable. Only the nearest neighbours are listed, so longer bonds may be left out. In such a compound of Mo, HSE06's gap may be too wide as well as too narrow, and the levels' depths err with it. The edges' error also passes into the formation energies of charged states, and of those with a shallow or localised carrier."]}, "run_times": {"this_property": ["Our DFT code, r²SCAN single point (14 atoms, 32 k-points): 12 s on 4 vCPUs (Intel Xeon).", "Our DFT code, HSE06 single point with band energies (14 atoms, 24 k-points, bands at 2 k-points): 59 s on 16 vCPUs (Intel Xeon).", "Our DFT code, r²SCAN single point with band energies (14 atoms, 75 k-points, bands at 4 k-points): 20 s on 4 vCPUs (Intel Xeon).", "Our DFT code, r²SCAN DFPT Γ-point phonons, permittivity and Born charges with their ground state (14 atoms, 32 k-points, further k-points of its own for the field's response): 32 s on 16 vCPUs (AMD EPYC).", "pydefect, finite-size charge corrections, 29 runs: 2 to 4 s each on 4 vCPUs, summing to 64 s.", "Our DFT code, r²SCAN single point, 5 runs (56 atoms, 1 k-point): from 17 s (charged cell) to 42 s (spin-polarised, charged cell) on 4 vCPUs (Intel Xeon), summing to 2.6 min.", "Its runs, timed or not, include those on the perfect crystal, and any on an element, but not those behind its hull of competing phases."]}}